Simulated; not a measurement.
{"formula": "SrPtAu2In", "space_group": "Imm2", "property": "relaxed structure and formation energy", "method": {"name": "r²SCAN", "program": "our DFT code", "known_error": "On alloys and other crystals with few anions or none in our tests, it missed measured formation enthalpies by 0.05 eV per atom and volumes by 1.5% on average. Its competing phases and elements may have used any of our builds. Put on one zero, their energies agreed within 0.13 meV per atom in nine of ten, but about one magnetic run in fifty ended in another state."}, "notes": ["A learned potential took the relaxation's first steps, and DFT finished it. No distortion of lower symmetry was looked for, except any that an order of spins or orbitals brings, so the crystal may be unstable against one.", "The values with spin–orbit coupling rest on a further run, with no atom moved. All the others leave it out. In our tests on six compounds, our DFT code and VASP differed by 0.01 eV per atom on average in the coupling's effect on the formation energy.", "The hull is built from a list of measured and predicted phases of these elements, in the same method. Most of those were relaxed by a learned potential and then loosely by DFT, which in a few left the potential's cell as it was.", "In our tests the cohesive energies of 22 transition metals missed by 0.4 eV per atom on average, and a compound carries its elements' errors in proportion.", "The states at the Fermi level are averaged over about 0.1 eV.", "A label such as Au1 counts that element's sites, in the structure's order.", "The formation energy is relative to fcc Sr (ferromagnetic in r²SCAN, unlike the real metal; the moments lower that metal by about 8 meV per Sr atom), fcc Pt, fcc Au and tetragonal In.", "Our list of phases has no other structure of this formula, so none was compared."], "structure": {"cell": {"a": 4.082, "b": 4.416, "c": 12.626}, "sites": [["Sr", "2a", 0, 0, 0], ["Pt", "2a", 0, 0, 0.4043], ["Au", "2a", 0, 0, 0.614], ["Au", "2b", 0, 0.5, 0.2725], ["In", "2b", 0, 0.5, 0.7584]], "relaxed_in": "r²SCAN", "before_relaxation": {"source": "a calculated one from the Alexandria database", "space_group": "Imm2", "cell": {"a": 4.082, "b": 4.457, "c": 12.855}, "sites": [["Sr", "2a", 0, 0, 0], ["Pt", "2a", 0, 0, 0.4072], ["Au", "2a", 0, 0, 0.615], ["Au", "2b", 0, 0.5, 0.2753], ["In", "2b", 0, 0.5, 0.7602]]}}, "values": {"formation_energy_eV_per_atom": -0.628, "energy_above_hull_meV_per_atom": 98, "cohesive_energy_eV_per_atom": 3.97, "band_gap_eV": 0.0, "states_at_fermi_level_per_eV_per_atom": 0.4, "unenhanced_sommerfeld_coefficient_mJ_per_K2_per_mol_of_atoms": 0.94, "density_g_per_cm3": 11.55, "volume_Å3_per_atom": 22.76, "magnetic_order": "none", "formation_energy_with_spin_orbit_eV_per_atom": -0.612, "band_gap_with_spin_orbit_eV": 0.0, "states_at_fermi_level_with_spin_orbit_per_eV_per_atom": 0.41, "dimensions_of_bonding": 3, "is_polar": true, "nearest_neighbours_Å": {"Pt–Au": 2.65, "Pt–In": 2.75, "Sr–Pt": 3.24}, "neighbours": {"Sr": "4 Pt at 3.24 Å, 6 Au (4 at 3.33 and 2 at 3.52 Å) and 4 In (2 at 3.77 and 2 at 3.85 Å)", "Pt": "3 Au (1 at 2.65 and 2 at 2.77 Å), 2 In at 2.75 Å and 4 Sr at 3.24 Å", "Au1": "1 Pt at 2.65 Å, 2 Au at 2.86 Å, 2 In at 2.86 Å and 4 Sr at 3.33 Å", "Au2": "2 Pt at 2.77 Å, 2 Au at 2.86 Å, 4 In at 3.01 Å and 2 Sr at 3.52 Å", "In": "2 Pt at 2.75 Å, 6 Au (2 at 2.86 and 4 at 3.01 Å) and 4 Sr (2 at 3.77 and 2 at 3.85 Å)"}, "lowest_mixture_of_other_formulas": [{"formula": "SrAu2", "space_group": "Imma", "share_of_atoms": 0.6, "formation_energy_eV_per_atom": -0.793, "structure_is_from": "the Materials Project"}, {"formula": "PtIn", "space_group": "P6_3/mmc", "share_of_atoms": 0.4, "formation_energy_eV_per_atom": -0.626, "structure_is_from": "OQMD"}], "energy_above_that_mixture_meV_per_atom": 98}, "notes_on_the_results": {"notes": ["No lower state came from starting with parallel or opposed spins."]}, "run_times": {"relaxation_and_ground_state": ["The learned potential PET-MAD, first guess at the structure, which DFT may not use (5 atoms): 18 s on 4 vCPUs (AMD EPYC).", "Our DFT code, r²SCAN single point, 7 runs: from 10 s (5 atoms, 288 k-points, light settings) to 32 s (10 atoms, 144 k-points, spin-polarised, light settings) on 4 vCPUs, summing to 2.2 min.", "Our DFT code, r²SCAN single point, 3 runs (10 atoms, 144 k-points, spin-polarised, light settings): 8 to 14 s each on 16 vCPUs (AMD EPYC), summing to 36 s.", "Our DFT code, r²SCAN relaxation (5 atoms, 432 k-points, 5 steps): 23 s on 4 vCPUs (AMD EPYC).", "Our DFT code, r²SCAN single point with band energies (5 atoms, 392 k-points, bands at 306 k-points): 32 s on 4 vCPUs (AMD EPYC).", "Our DFT code, r²SCAN single point with density of states (5 atoms, 147 k-points, 1,176-point k-mesh for the density of states): 30 s on 4 vCPUs (Intel Xeon).", "Our DFT code, r²SCAN+SOC single point with density of states (5 atoms, 147 k-points, 1,176-point k-mesh for the density of states): 24 s on 16 vCPUs (Intel Xeon).", "Together these used 32 vCPU-minutes."]}}